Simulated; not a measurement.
{"reaction": "Ir(thd)(CO)2 + H2 → IrH(CO)2 + Hthd", "what": "Exchange of thd in dicarbonyl(2,2,6,6-tetramethyl-3,5-heptanedionato)iridium with H2, in the gas", "ligands": {"thd": "2,2,6,6-tetramethyl-3,5-heptanedionato", "CO": "carbonyl"}, "about": "Each species is calculated as one uncharged molecule in vacuum, in its lowest form found, whatever its form in a real solid, liquid or vapour. Molecules are chosen to fill series, and some have never been made.", "series": ["Exchange of X in Ir(CO)2X with H2, in the gas"], "method": {"program": "The DFT code, in Gaussian basis sets, with all electrons and scalar relativity (X2C).", "structures": "Shapes, conformers and spins were searched with the learned potential OrbMol-v2. The lowest few of each spin were then relaxed in PBE0-D3(BJ), which also gave the harmonic vibrations. That used x2c-TZVPPall on C and H, and the energies' basis on other atoms.", "energies": "Single points on those structures, each with a search for lower electronic states, in x2c-TZVPPall (quadruple zeta from K on) with added diffuse functions, and with no counterpoise correction. Open shells are unrestricted, and so is a singlet where that lowers it. Each species has the spin that is lowest in ωB97M-V, which is the main method. ωB97M(2) is a double hybrid. Its second-order term can fail badly for a partly filled d shell, above all in the first row.", "CCSD(T)": "On restricted Hartree–Fock orbitals, in x2c-TZVPPall, plus MP2's change on going to x2c-QZVPPall with added diffuse functions. Hf to Hg instead have cc-pwCVTZ-PP and cc-pwCVQZ-PP, with core potentials. The valence is correlated, with any shells just under it, and the rest is frozen. It isn't extrapolated to a complete basis.", "thermal_terms": "An ideal gas at 1 bar, of rigid rotors with PBE0-D3(BJ)'s unscaled harmonic vibrations. The entropy of modes under about 100 cm⁻¹ is damped by Grimme's formula. Only one conformer counts, so entropies and free energies of floppy molecules are rough. All the methods share these terms, and the spin–orbit shift.", "charges_and_bond_orders": "Intrinsic charges and spin populations come from the DFT code's own form of intrinsic atomic orbitals, and bond orders are Wiberg–Mayer indices in similar orbitals.", "spin_orbit_coupling": "Its shift is that of self-consistent two-component PBE0, in a triple-zeta basis with spin–orbit core potentials on heavy atoms. A light degenerate radical has its first-order lowering instead, and a free F, Cl or Br atom has its hydride's shift plus that lowering (an atom's from the DFT code's built-in PBE atom)."}, "check_against_measurements": "This reaction counts as unchecked, as the check had too few cases like it. On 30 measured exchange enthalpies (nearly all the mean, per ligand, of replacing all of a centre's halides, methyls or hydrides with HF or water), ωB97M-V is off by a mean of 5 kJ/mol (11%), and passes the marks that were set beforehand.", "check_of_the_search": "Of 139 random reactions that were searched again, with 2.5 times the effort and other random starts, 0 of 263 species and 2 of 32 saddles came out over 4 kJ/mol lower. The largest fall in a barrier was 41 kJ/mol (13%). The reaction enthalpies moved by a mean of 0.1 kJ/mol (0.04%). That leaves out 1 whose repeat hadn't ended.", "products_less_reactants": {"enthalpy_at_298_K_kJ_per_mol": {"ωB97M-V": 183.2, "PBE0-D3(BJ)": 176.1, "r²SCAN-D4": 190.8, "ωB97M(2)": 204.3, "CCSD(T)": 193.7}, "agreement": "The 5 values agree on its sign. They span 28 kJ/mol, or 15% of ωB97M-V's.", "its_parts_kJ_per_mol": {"ωB97M-V electronic energy": 175.4, "spin–orbit shift": -1.8, "PBE0-D3(BJ) zero-point energy": 15.0, "heating to 298 K": -5.5}, "PBE0-D3(BJ)_entropy_at_298_K_J_per_mol_K": 94, "ωB97M-V_Gibbs_energy_at_1_bar_kJ_per_mol": {"298 K": 155, "500 K": 135, "700 K": 116}, "D3(BJ)_dispersion's_part_of_PBE0's_value_kJ_per_mol": 15.4}, "barrier": {"path": "One step, in the reactant's spin, in which one molecule of the co-reactant binds to the centre, and passes a hydrogen to the leaving ligand's donor atom. No other mechanism was searched, and one may be faster. Oxidative addition followed by reductive elimination, a common path on a centre with d electrons to spare, wasn't searched.", "search": "It's the lowest found in 32 tries with the learned potential OrbMol-v2, refined in PBE0-D3(BJ). It was followed downhill to both sides in PBE0-D3(BJ) too.", "check_against_measurements": "This kind of step is unchecked, as the check had no such case. A check on 9 measured activation energies (of β-hydride elimination from alkyls of B, Al and Ga, and of the decay of SiH4, Si2H6 and GeH4) missed its marks, as only 5 gave a saddle in PBE0. With ωB97M-V added for such saddles, 9 of the same cases give one, and ωB97M-V is off by a mean of 10 kJ/mol (6.3%), and most on Si2H6, whose saddle lies under its products. Its changes between like molecules are 83% off, and too few are clear for a verdict.", "notes": ["In enthalpy the saddle lies below the separate products, so parting those takes more than this barrier."], "from_the_separate_reactants_to_the_saddle_without_tunnelling": {"enthalpy_at_298_K_kJ_per_mol": {"ωB97M-V": 131.8, "PBE0-D3(BJ)": 124.9, "r²SCAN-D4": 131.0, "ωB97M(2)": 137.3}, "agreement": "The 4 values agree on its sign. They span 12 kJ/mol, or 9% of ωB97M-V's.", "no_value": {"CCSD(T)": "A run failed, or lacked memory."}, "its_parts_kJ_per_mol": {"ωB97M-V electronic energy": 126.1, "spin–orbit shift": -0.2, "PBE0-D3(BJ) zero-point energy": 12.2, "heating to 298 K": -6.3}, "PBE0-D3(BJ)_entropy_at_298_K_J_per_mol_K": -99, "ωB97M-V_Gibbs_energy_at_1_bar_kJ_per_mol": {"298 K": 161, "500 K": 183, "700 K": 206}, "D3(BJ)_dispersion's_part_of_PBE0's_value_kJ_per_mol": -5.8}, "saddle_in_PBE0-D3(BJ)": {"imaginary_wavenumber_cm⁻¹": 250, "breaking": [{"bond": "H–H", "length_Å": 0.852, "order": 0.63}, {"bond": "Ir–O", "length_Å": 2.76, "order": 0.03}], "forming": [{"bond": "O–H", "length_Å": 1.666, "order": 0.11}, {"bond": "Ir–H", "length_Å": 1.796, "order": 0.2}], "moving_hydrogen's_intrinsic_charge_e": 0.12, "centre's_intrinsic_charge_e": 0.51, "atoms_Å": "Ir 0.000 0.000 0.000; C -4.809 -1.990 -2.784; C -3.405 -1.479 -3.075; C -3.479 0.005 -3.452; C -2.807 -2.271 -4.239; C -2.435 -1.574 -1.889; O -1.264 -1.216 -2.130; C -2.904 -2.053 -0.640; C -2.287 -1.981 0.594; C -2.905 -2.660 1.817; C -4.201 -3.402 1.520; C -1.873 -3.658 2.354; C -3.172 -1.585 2.873; O -1.203 -1.360 0.893; H -5.428 -1.868 -3.676; H -5.285 -1.436 -1.974; H -4.812 -3.052 -2.528; H -2.487 0.393 -3.678; H -4.115 0.132 -4.331; H -3.904 0.596 -2.638; H -2.749 -3.336 -3.999; H -3.433 -2.158 -5.126; H -1.803 -1.917 -4.470; H -3.878 -2.508 -0.645; H -4.059 -4.184 0.772; H -4.988 -2.729 1.175; H -4.556 -3.880 2.436; H -0.937 -3.157 2.596; H -2.258 -4.134 3.258; H -1.667 -4.441 1.620; H -3.578 -2.046 3.776; H -2.254 -1.060 3.136; H -3.898 -0.853 2.512; C 1.165 1.171 -0.792; O 1.879 1.898 -1.308; C -0.461 1.310 1.215; O -0.714 2.111 1.984; H 0.871 -1.349 -0.805; H 0.142 -1.343 -1.246"}}, "rates": {"method": "Transition-state theory for this one path, with no tunnelling or recrossing, for a free precursor molecule in 100 Pa of the co-reactant. It's capped where the step or its reverse would outrun the collisions of hard spheres 5 Å across. Oxidative addition followed by reductive elimination, a common path on a centre with d electrons to spare, wasn't searched. It's the forward rate alone, in the high-pressure limit, so a small molecule at a reactor's pressure can be far slower, and a surface far faster. The rates aren't checked against measurements, and an error of 10 kJ/mol changes one 8-fold at 300 °C. The methods share their entropies, whose error can be tenfold too, and isn't in the spread.", "200 °C": {"log10_of_the_rate_per_s": {"ωB97M-V": -9.9, "PBE0-D3(BJ)": -9.1, "r²SCAN-D4": -9.8, "ωB97M(2)": -11.0}, "spread_across_methods_in_powers_of_ten": 1.8, "in_ωB97M-V": {"set_by": "the saddle", "ΔH_kJ_per_mol": 130, "log10_of_the_prefactor_of_exp(−ΔH/RT)_per_s": 4.4}}, "300 °C": {"log10_of_the_rate_per_s": {"ωB97M-V": -7.4, "PBE0-D3(BJ)": -6.7, "r²SCAN-D4": -7.3, "ωB97M(2)": -7.9}, "spread_across_methods_in_powers_of_ten": 1.1, "in_ωB97M-V": {"set_by": "the saddle", "ΔH_kJ_per_mol": 129, "log10_of_the_prefactor_of_exp(−ΔH/RT)_per_s": 4.4}}, "400 °C": {"log10_of_the_rate_per_s": {"ωB97M-V": -5.6, "PBE0-D3(BJ)": -5.0, "r²SCAN-D4": -5.5, "ωB97M(2)": -6.0}, "spread_across_methods_in_powers_of_ten": 1.0, "in_ωB97M-V": {"set_by": "the saddle", "ΔH_kJ_per_mol": 128, "log10_of_the_prefactor_of_exp(−ΔH/RT)_per_s": 4.4}}}, "species": [{"species": "Ir(thd)(CO)2", "name": "dicarbonyl(2,2,6,6-tetramethyl-3,5-heptanedionato)iridium", "formula": "C13H19IrO4", "spin": "singlet", "spins_tried": ["singlet", "triplet"], "starts_relaxed": {"by the learned potential": 42, "by DFT, until clearly higher": 4}, "in_PBE0-D3(BJ)": {"bonds_to_the_centre": [{"ligand": "thd", "count": 1, "binds": "by 2 of its 2 possible donor atoms", "distances_Å": {"Ir–O": [2.017, 2.018]}, "sum_of_those_bonds'_orders": 0.68, "ligand's_intrinsic_charge_e": -0.47}, {"ligand": "CO", "count": 2, "distances_Å": {"Ir–C": 1.832}, "bond_order": 1.16, "relaxed_force_constant_N_per_m": 455, "ligand's_intrinsic_charge_e": -0.04}], "angles_degrees": {"C–Ir–C": [89], "C–Ir–O": [92, 179], "O–Ir–O": [88]}, "centre's_charge_e": {"intrinsic": 0.55, "Bader": 0.85}, "dipole_moment_D": 4.6, "highest_filled_level_eV": -6.81, "orbital_gap_eV": 5.16, "zero_point_energy_kJ_per_mol": 791.3, "entropy_at_298_K_J_per_mol_K": 606, "strongest_harmonic_infrared_bands_[cm⁻¹,km/mol]": [[1580, 538], [1622, 478], [2096, 998], [2165, 950], [3126, 185]], "atoms_Å": "Ir 0.000 0.000 0.000; C -3.491 -3.183 -2.877; C -2.452 -2.070 -2.898; C -3.084 -0.798 -3.471; C -1.272 -2.496 -3.776; C -1.899 -1.732 -1.520; O -1.031 -0.801 -1.537; C -2.327 -2.400 -0.375; C -1.861 -2.150 0.913; C -2.375 -2.931 2.116; C -1.175 -3.637 2.754; C -2.964 -1.924 3.108; C -3.436 -3.964 1.758; O -0.984 -1.277 1.213; H -3.836 -3.368 -3.896; H -4.363 -2.916 -2.277; H -3.078 -4.119 -2.495; H -2.357 0.012 -3.514; H -3.449 -0.993 -4.482; H -3.929 -0.470 -2.862; H -0.799 -3.401 -3.388; H -1.624 -2.705 -4.789; H -0.520 -1.709 -3.825; H -3.070 -3.167 -0.496; H -0.407 -2.918 3.037; H -0.733 -4.361 2.066; H -1.498 -4.173 3.649; H -3.822 -1.404 2.678; H -3.299 -2.447 4.006; H -2.220 -1.181 3.395; H -3.755 -4.477 2.667; H -4.319 -3.503 1.312; H -3.053 -4.721 1.071; C 0.880 1.152 -1.120; O 1.424 1.866 -1.828; C 0.927 0.710 1.411; O 1.502 1.145 2.298"}}, {"species": "H2", "name": "hydrogen", "formula": "H2", "smiles": "[H][H]", "spin": "singlet"}, {"species": "IrH(CO)2", "name": "dicarbonylhydridoiridium", "formula": "C2HIrO2", "spin": "singlet", "spins_tried": ["singlet", "triplet"], "starts_relaxed": {"by the learned potential": 22, "by DFT, until clearly higher": 12}, "in_PBE0-D3(BJ)": {"bonds_to_the_centre": [{"ligand": "H", "count": 1, "distances_Å": {"Ir–H": 1.532}, "bond_order": 0.92, "relaxed_force_constant_N_per_m": 354, "ligand's_intrinsic_charge_e": 0.03}, {"ligand": "CO", "count": 2, "distances_Å": {"Ir–C": 1.883}, "bond_order": 0.99, "relaxed_force_constant_N_per_m": 315, "ligand's_intrinsic_charge_e": -0.09}], "angles_degrees": {"C–Ir–C": [151], "C–Ir–H": [86]}, "centre's_charge_e": {"intrinsic": 0.15, "Bader": 0.32}, "dipole_moment_D": 1.38, "highest_filled_level_eV": -6.93, "orbital_gap_eV": 3.9, "zero_point_energy_kJ_per_mol": 64.1, "entropy_at_298_K_J_per_mol_K": 331, "strongest_harmonic_infrared_bands_[cm⁻¹,km/mol]": [[225, 9], [449, 90], [621, 12], [2084, 2052], [2175, 106]], "atoms_Å": "Ir 0.000 0.000 0.000; H 0.226 -1.398 -0.582; C -1.836 -0.409 -0.095; O -2.920 -0.657 -0.347; C 1.637 0.451 -0.815; O 2.534 0.694 -1.476"}}, {"species": "Hthd", "name": "2,2,6,6-tetramethyl-3,5-heptanedione (enol)", "formula": "C11H20O2", "smiles": "CC(C)(C)C(=O)/C=C(\\O)C(C)(C)C", "spin": "singlet"}], "run_times": ["search over shapes, conformers and spins, with the learned potential OrbMol-v2, 4 runs (2 to 37 atoms): 10 to 722 s each on 4 vCPUs (AMD EPYC).", "PBE0-D3(BJ) relaxations and vibrations, in the DFT code, 2 runs (33 to 37 atoms): 122 to 1,038 s each on 16 vCPUs (AMD EPYC).", "single points in four functionals, with PBE0's charges and bond orders, in the DFT code, 3 runs (33 to 39 atoms): 116 to 420 s each on 16 vCPUs (AMD EPYC).", "PBE0-D3(BJ) relaxations and vibrations, in the DFT code, 2 runs (2 to 6 atoms): 3 to 1,469 s each on 4 vCPUs (AMD EPYC).", "single points in four functionals, with PBE0's charges and bond orders, in the DFT code, 2 runs (2 to 6 atoms): 10 to 126 s each on 4 vCPUs (AMD EPYC).", "PBE0 single points without and with spin–orbit coupling, in the DFT code, 2 runs (37 to 39 atoms): 39 to 48 s each on 16 vCPUs (AMD EPYC).", "CCSD(T) in a triple-zeta basis, and MP2 in a quadruple-zeta one, in the DFT code (37 atoms): 238 s on one H200.", "PBE0 single points without and with spin–orbit coupling, in the DFT code, 2 runs (2 to 6 atoms): 3 to 8 s each on 4 vCPUs (AMD EPYC).", "CCSD(T) in a triple-zeta basis, and MP2 in a quadruple-zeta one, in the DFT code (2 atoms): 3 s on 4 vCPUs (AMD EPYC).", "CCSD(T) in a triple-zeta basis, and MP2 in a quadruple-zeta one, in the DFT code (6 atoms): 34 s on 8 vCPUs (AMD EPYC).", "PBE0 single points without and with spin–orbit coupling, in the DFT code (33 atoms): 37 s on 8 vCPUs (AMD EPYC).", "CCSD(T) in a triple-zeta basis, and MP2 in a quadruple-zeta one, in the DFT code (33 atoms): 82 s on one H100.", "search for the saddle point, with the learned potential OrbMol-v2 (39 atoms): 621 s on 4 vCPUs (Intel Xeon).", "PBE0-D3(BJ) saddle search and vibrations, in the DFT code (39 atoms): 1,855 s on 16 vCPUs (AMD EPYC).", "CCSD(T), not tried on CPUs once it had given no value on a GPU: 1 s on 4 vCPUs (AMD EPYC)."]}